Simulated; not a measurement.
{"formula": "Au4Zn", "space_group": "I4/m", "property": "relaxed structure and formation energy", "method": {"name": "r²SCAN", "program": "dft", "known_error": "On alloys and other crystals with few anions or none in our tests, it missed measured formation enthalpies by 0.05 eV per atom and volumes by 1.5% on average. Its competing phases and elements may have used any of our builds. Put on one zero, their energies agreed within 0.13 meV per atom in nine of ten, but about one magnetic run in fifty ended in another state."}, "notes": ["A learned potential took the relaxation's first steps, and DFT finished it. No distortion of lower symmetry was looked for, except any that an order of spins or orbitals brings, so the crystal may be unstable against one.", "The values with spin–orbit coupling rest on a further run, with no atom moved. All the others leave it out.", "The hull is built from a list of measured and predicted phases of these elements, in the same method. Most of those were relaxed by a learned potential and then loosely by DFT, which in a few left the potential's cell as it was.", "In our tests the cohesive energies of 22 transition metals missed by 0.4 eV per atom on average, and a compound carries its elements' errors in proportion.", "The states at the Fermi level are averaged over about 0.1 eV.", "The formation energy is relative to fcc Au and hcp Zn."], "caution": "Some of these results are doubtful; see the notes after them.", "structure": {"cell": {"a": 6.495, "c": 3.998}, "sites": [["Au", "8h", 0.2057, 0.4002, 0], ["Zn", "2a", 0, 0, 0]], "relaxed_in": "r²SCAN", "before_relaxation": {"source": "a guess, made by putting other elements into a known structure and scaling its cell", "space_group": "I4/m", "cell": {"a": 6.445, "c": 4.101}, "sites": [["Au", "8h", 0.1995, 0.4005, 0], ["Zn", "2a", 0, 0, 0]]}}, "values": {"formation_energy_eV_per_atom": -0.095, "energy_above_hull_meV_per_atom": 25, "cohesive_energy_eV_per_atom": 3.13, "band_gap_eV": 0.0, "states_at_fermi_level_per_eV_per_atom": 0.27, "unenhanced_sommerfeld_coefficient_mJ_per_K2_per_mol_of_atoms": 0.65, "density_g_per_cm3": 16.8, "volume_Å3_per_atom": 16.86, "magnetic_order": "none", "formation_energy_with_spin_orbit_eV_per_atom": -0.099, "band_gap_with_spin_orbit_eV": 0.0, "states_at_fermi_level_with_spin_orbit_per_eV_per_atom": 0.29, "dimensions_of_bonding": 3, "is_polar": false, "nearest_neighbours_Å": {"Au–Zn": 2.84}, "neighbours": {"Au": "3 Zn (2 at 2.84 and 1 at 2.92 Å) and 9 Au (4 at 2.85, 4 at 2.90 and 1 at 2.97 Å) [cuboctahedron]", "Zn": "12 Au (8 at 2.84 and 4 at 2.92 Å) [cuboctahedron]"}, "shortest_distances_of_other_pairs_Å": {"Zn–Zn": 4.0}, "lowest_mixture_of_other_formulas": [{"formula": "Au3Zn", "space_group": "Cmce", "share_of_atoms": 0.8, "formation_energy_eV_per_atom": -0.149, "structure_is_from": "the Materials Project"}, {"formula": "Au", "share_of_atoms": 0.2}], "energy_above_that_mixture_meV_per_atom": 25}, "notes_on_the_results": {"notes": ["Another structure of this formula, one from OQMD in space group Pnma, lies 1 meV per atom below the crystal, which counts as a tie, and has nearly the same volume.", "No lower state came from starting with parallel spins."]}, "run_times": {"relaxation_and_ground_state": ["The learned potential PET-MAD, first guess at the structure, which DFT may not use (5 atoms): 12 s on 4 vCPUs (AMD EPYC).", "r²SCAN single point, 5 runs (5 atoms): from 5 s (96 k-points, spin-polarised) to 10 s (360 k-points, spin-polarised, light settings) on 4 vCPUs, summing to 33 s.", "r²SCAN relaxation (5 atoms, 500 k-points, 5 steps): 10 s on 4 vCPUs (AMD EPYC).", "r²SCAN single point with band energies (5 atoms, 500 k-points, bands at 366 k-points): 9 s on 4 vCPUs (AMD EPYC).", "r²SCAN single point with density of states (5 atoms, 360 k-points, 2,880-point k-mesh for the density of states): 17 s on 4 vCPUs (Intel Xeon).", "r²SCAN+SOC single point with density of states (5 atoms, 360 k-points, 2,880-point k-mesh for the density of states): 17 s on 16 vCPUs (Intel Xeon).", "Together these used 9.9 vCPU-minutes."]}}